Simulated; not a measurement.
{"formula": "YbCuAs2", "space_group": "P4/nmm", "property": "relaxed structure and formation energy", "method": {"name": "r²SCAN", "program": "our DFT code", "known_error": "On compounds other than oxides and halides in our tests, it missed measured formation enthalpies by 0.06 eV per atom and volumes by 1.6% on average."}, "notes": ["A learned potential took the relaxation's first steps, and DFT finished it. No distortion of lower symmetry was looked for, except any that an order of spins or orbitals brings, so the crystal may be unstable against one.", "The values with spin–orbit coupling rest on a further run, with no atom moved and the spins started along c. All the others leave it out. In our tests on six compounds, our DFT code and VASP differed by 0.01 eV per atom on average in the coupling's effect on the formation energy.", "The hull is built from a list of measured and predicted phases of these elements, in the same method. Most of those were relaxed by a learned potential and then loosely by DFT, which in a few left the potential's cell as it was.", "In our tests the cohesive energies of 22 transition metals missed by 0.4 eV per atom on average, and a compound carries its elements' errors in proportion.", "The states at the Fermi level are averaged over about 0.1 eV.", "A label such as As1 counts that element's sites, in the structure's order.", "The formation energy is relative to fcc Yb, fcc Cu and black As (not its usual form).", "Our list of phases has no other structure of this formula, so none was compared.", "r²SCAN binds trivalent Yb too weakly, by about 0.6 eV for each Yb atom beyond its usual error, and divalent YbCl₂ by 0.4, in our tests against measurement. It also puts Yb's filled 4f levels too high, which narrows the gap of a compound of divalent Yb or closes it."], "caution": "Some of these results are doubtful; see the notes after them.", "values": {"formation_energy_eV_per_atom": -0.788, "energy_above_hull_meV_per_atom": 0, "cohesive_energy_eV_per_atom": 3.7, "band_gap_eV": 0.0, "states_at_fermi_level_per_eV_per_atom": 0.79, "unenhanced_sommerfeld_coefficient_mJ_per_K2_per_mol_of_atoms": 1.86, "density_g_per_cm3": 8.68, "volume_Å3_per_atom": 18.48, "magnetic_order": "antiferromagnetic", "kind_of_order_is_decided_in_this_method": false, "net_moment_μB_per_formula_unit": 0.0, "formation_energy_with_spin_orbit_eV_per_atom": -0.807, "band_gap_with_spin_orbit_eV": 0.0, "states_at_fermi_level_with_spin_orbit_per_eV_per_atom": 1.12, "dimensions_of_bonding": 3, "is_polar": false, "nearest_neighbours_Å": {"Cu–As": 2.46, "As–As": 2.76, "Yb–As": 2.95}, "neighbours": {"Yb": "8 As (4 at 2.95 and 4 at 3.02 Å) and 4 Cu at 3.22 Å", "Cu": "4 As at 2.46 Å, 4 Cu at 2.76 Å and 4 Yb at 3.22 Å [CuAs₄ tetrahedron, angles 105 to 112°]", "As1": "4 As at 2.76 Å and 4 Yb at 3.02 Å", "As2": "4 Cu at 2.46 Å and 4 Yb at 2.95 Å"}, "shortest_distances_of_other_pairs_Å": {"Yb–Yb": 3.9}, "lowest_mixture_of_other_formulas": [{"formula": "Yb2Cu3As3", "space_group": "Pnma", "share_of_atoms": 0.667, "formation_energy_eV_per_atom": -0.794, "structure_is_by_analogy": true}, {"formula": "YbAs", "space_group": "P6_3/mmc", "share_of_atoms": 0.167, "formation_energy_eV_per_atom": -1.408, "structure_is_by_analogy": true}, {"formula": "As", "share_of_atoms": 0.167}], "energy_above_that_mixture_meV_per_atom": -24}, "measured": ["Measured: volume 17.98 Å³/atom (diffraction)."], "structure": {"origin_choice": 2, "cell": {"a": 3.899, "c": 9.726}, "sites": [["Yb", "2c", 0.25, 0.25, 0.2631], ["Cu", "2a", 0.75, 0.25, 0], ["As", "2b", 0.75, 0.25, 0.5], ["As", "2c", 0.25, 0.25, 0.846]], "relaxed_in": "r²SCAN", "before_relaxation": {"source": "a calculated one from the Materials Project", "space_group": "P4/nmm", "origin_choice": 2, "cell": {"a": 3.967, "c": 9.892}, "sites": [["Yb", "2c", 0.25, 0.25, 0.2544], ["Cu", "2a", 0.75, 0.25, 0], ["As", "2b", 0.75, 0.25, 0.5], ["As", "2c", 0.25, 0.25, 0.8526]]}}, "notes_on_the_results": {"notes": ["Through its 8 As, Yb shares faces with 4 Yb, edges with 4 Yb and 4 Cu, and corners with 4 Yb and 8 Cu. Through its 4 As, Cu shares edges with 4 Yb and 4 Cu, and corners with 8 Yb and 4 Cu (Cu–As–Cu 105°).", "The YbAs in the mixture lies 5 meV per atom below a measured form, which is in space group Fm-3m (COD 9008770).", "The relaxed crystal is itself among the listed phases, one from the Materials Project, and the Materials Project or the COD lists a sample in its space group.", "The magnetic order is undecided, since the lowest states are too close to rank with confidence. Only some starts reach its moments, and DFT often gives such a metal moments that the real one lacks, so this one's may not be real.", "Spin–orbit coupling's change in the states at the Fermi level is so large that it may come from a sharp peak in the density of states, and is then unreliable.", "Spin–orbit coupling takes its largest spin moment from 0.21 to 0.13 μB."]}, "run_times": {"relaxation_and_ground_state": ["Our DFT code, r²SCAN single point, 13 runs: from 9 s (8 atoms, 256 k-points, light settings) to 17 min (16 atoms, 128 k-points, spin-polarised, light settings) on 4 vCPUs, summing to 41 min.", "Our DFT code, r²SCAN single point (16 atoms, 324 k-points, spin-polarised): 9.2 min on 16 vCPUs (Intel Xeon).", "Our DFT code, r²SCAN relaxation, 2 runs (8 atoms, 256 k-points): 54 s (2 steps) and 2.2 min (9 steps) on 4 vCPUs (Intel Xeon).", "Our DFT code, r²SCAN single point with band energies (16 atoms, 324 k-points, bands at 111 k-points, spin-polarised): 10 min on 4 vCPUs (Intel Xeon Platinum 8488C).", "Our DFT code, r²SCAN single point with density of states (16 atoms, 98 k-points, 784-point k-mesh for the density of states, spin-polarised): 48 s on 16 vCPUs (Intel Xeon).", "Our DFT code, r²SCAN+SOC single point with density of states (16 atoms, 98 k-points, 784-point k-mesh for the density of states): 42 s on one H100 GPU.", "Together these used 6.3 vCPU-hours and 42 s of an H100."]}}